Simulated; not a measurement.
{"formula": "TlBiSiS4", "space_group": "P2_1/c", "property": "relaxed structure and formation energy", "method": {"name": "r²SCAN+rVV10", "program": "dft"}, "notes": ["A learned potential took the relaxation's first steps, and DFT finished it. No distortion of lower symmetry was looked for, except any that an order of spins or orbitals brings, so the crystal may be unstable against one.", "The values with spin–orbit coupling rest on a further run, with no atom moved. All the others leave it out. In our tests on four compounds of Pb, formation energies lay 0.12 eV per atom below measured enthalpies on average without the coupling, and 0.03 below with it.", "The hull is built from a list of measured and predicted phases of these elements, in the same method. Most of those were relaxed by a learned potential and then loosely by DFT, which in a few left the potential's cell as it was.", "Without spin–orbit coupling, which lowers free atoms of Tl, Pb, Bi and Po, the cohesive energy is too high.", "A label such as S1 counts that element's sites, in the structure's order.", "Our list of phases has no other structure of this formula, so none was compared.", "Without spin–orbit coupling, the gap in r²SCAN+rVV10 of a compound of Pb, Bi or Po can be far wider than the real one, as it is in PbTe and Bi₂Te₃.", "With spin–orbit coupling a gap in r²SCAN+rVV10 is usually too narrow, so it needn't be nearer the real one than the gap without."], "structure": {"cell": {"a": 8.514, "b": 6.695, "c": 12.968, "beta": 107.77}, "sites": [["Tl", "4e", 0.0669, 0.2251, 0.3791], ["Bi", "4e", 0.4397, 0.6661, 0.1287], ["Si", "4e", 0.3117, 0.743, 0.3533], ["S", "4e", 0.1615, 0.7495, 0.9558], ["S", "4e", 0.2662, 0.5222, 0.7389], ["S", "4e", 0.2764, 0.0222, 0.7597], ["S", "4e", 0.4327, 0.2258, 0.5511]], "relaxed_in": "r²SCAN+rVV10", "before_relaxation": {"source": "a guess, made by putting other elements into another crystal's structure, and relaxing or resizing it with learned potentials", "space_group": "P2_1/c", "cell": {"a": 8.628, "b": 6.833, "c": 13.047, "beta": 106.91}, "sites": [["Tl", "4e", 0.0658, 0.2167, 0.3772], ["Bi", "4e", 0.4418, 0.6634, 0.1292], ["Si", "4e", 0.3152, 0.7477, 0.355], ["S", "4e", 0.17, 0.7441, 0.9601], ["S", "4e", 0.2673, 0.5231, 0.7411], ["S", "4e", 0.2817, 0.0149, 0.7644], ["S", "4e", 0.4326, 0.2176, 0.5528]]}}, "values": {"formation_energy_eV_per_atom": -0.653, "energy_above_hull_meV_per_atom": 0, "cohesive_energy_eV_per_atom": 3.8, "band_gap_eV": 2.31, "gap_is_direct": false, "least_direct_gap_eV": 2.35, "density_g_per_cm3": 5.38, "volume_Å3_per_atom": 25.14, "magnetic_order": "none", "formation_energy_with_spin_orbit_eV_per_atom": -0.581, "band_gap_with_spin_orbit_eV": 1.81, "least_direct_gap_with_spin_orbit_eV": 1.84, "dimensions_of_bonding": 3, "is_polar": false, "nearest_neighbours_Å": {"Si–S": 2.11, "Bi–S": 2.78, "Tl–S": 3.18}, "neighbours": {"Tl": "8 S at 3.18 to 3.68 Å and 1 Si at 3.68 Å [1 more S at 4.19 Å]", "Bi": "7 S at 2.78 to 3.19 Å", "Si": "4 S (1 at 2.11, 2 at 2.12 and 1 at 2.16 Å) [SiS₄ tetrahedron, angles 105 to 114°]", "S1": "1 Si at 2.11 Å, 1 Bi at 2.78 Å (Si–S–Bi 89°) and 3 Tl (1 at 3.31, 1 at 3.35 and 1 at 3.68 Å)", "S2": "1 Si at 2.12 Å, 2 Bi at 2.86 and 3.14 Å and 2 Tl at 3.26 and 3.29 Å", "S3": "1 Si at 2.12 Å, 2 Bi at 2.80 and 3.19 Å and 2 Tl at 3.18 and 3.36 Å", "S4": "1 Si at 2.16 Å, 2 Bi at 2.80 and 2.89 Å and 1 Tl at 3.23 Å"}, "shortest_distances_of_other_pairs_Å": {"Bi–Si": 3.45}, "lowest_mixture_of_other_formulas": [{"formula": "Tl2Si2S5", "space_group": "C2/c", "share_of_atoms": 0.643, "formation_energy_eV_per_atom": -0.734, "structure_is_from": "OQMD"}, {"formula": "Bi2S3", "space_group": "Pnma", "share_of_atoms": 0.357, "formation_energy_eV_per_atom": -0.454, "structure_is_from": "the Materials Project"}], "energy_above_that_mixture_meV_per_atom": -19}, "notes_on_the_results": {"notes": ["Through its 8 S, Tl shares faces with 2 Bi, edges with 4 Tl, 1 Bi and 3 Si, and corners with 2 Tl, 5 Bi and 2 Si. Through its 7 S, Bi shares faces with 2 Tl, edges with 1 Tl, 3 Bi and 3 Si, and corners with 5 Tl and 1 Si. Through its 4 S, Si shares edges with 3 Tl and 3 Bi, and corners with 2 Tl and 1 Bi.", "The formation energy is relative to hcp Tl, rhombohedral Bi, diamond Si and orthorhombic S₈.", "The relaxed crystal is itself among the listed phases, one built by analogy with a form of CsBiSiS₄.", "No moments survive from a start with parallel spins.", "The band gap is indirect, from a point near k = (0.41, 0.22, 0.29) to Γ. The least direct gap lies at Γ. Here k is in the reciprocal axes of the conventional cell."], "on_the_method": {"known_error": "On compounds with a large volume per atom in our tests, it missed measured formation enthalpies by 0.06 eV per atom and volumes by 1.7% on average. Its competing phases and elements may have used any of our builds. Put on one zero, their energies agreed within 0.13 meV per atom in nine of ten, but about one magnetic run in fifty ended in another state."}}, "run_times": {"relaxation_and_ground_state": ["The learned potential PET-MAD, first guess at the structure, which DFT may not use (28 atoms): 9 s on 4 vCPUs (Intel Xeon).", "r²SCAN+rVV10 single point (28 atoms, 12 k-points, spin-polarised): 18 s on 16 vCPUs (Intel Xeon).", "r²SCAN+rVV10 single point (28 atoms, 12 k-points): 31 s on 4 vCPUs (Intel Xeon).", "r²SCAN+rVV10 relaxation, 2 runs (28 atoms): 20 s (12 k-points, 9 steps) and 25 s (60 k-points, 2 steps) on 16 vCPUs (Intel Xeon).", "r²SCAN+rVV10 single point with band energies, 4 runs (28 atoms, 12 k-points): from 11 s (bands at 15 k-points) to 42 s (bands at 60 k-points) on 16 vCPUs (Intel Xeon), summing to 1.8 min.", "r²SCAN+rVV10+SOC single point with band energies, 2 runs (28 atoms, 12 k-points): 32 s (bands at 13 k-points) and 43 s (with a search for the band edges over many further k-points) on 16 vCPUs (Intel Xeon).", "Together these used 68 vCPU-minutes."]}}